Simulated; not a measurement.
{"formula": "Ca3BrCl5", "space_group": "Cmmm", "property": "electric field gradients and quadrupole couplings", "method": {"name": "r²SCAN+rVV10", "program": "dft", "known_error": "In our tests on 74 crystals, 83 quadrupole couplings of various elements lay typically 10% from the measured ones, and within 25% four times in five, though small ones can be far off."}, "notes": ["The gradients are for atoms at rest. Vzz is the tensor's principal value of largest size. A coupling is the size of eQVzz/h, for the isotope's tabulated quadrupole moment Q (Stone, IAEA, INDC(NDS)-0833, 2021). A site's number counts its element's sites in the structure's order.", "The remaining notes are on the crystal's structure and ground state.", "The gap of a halide in r²SCAN+rVV10 is typically 25 to 35% too narrow, by our tests."], "caution": "Some of these results are doubtful; see the notes after them.", "structure": {"cell": {"a": 8.967, "b": 27.645, "c": 4.177}, "sites": [["Ca", "2a", 0, 0, 0], ["Ca", "2c", 0.5, 0, 0.5], ["Ca", "4i", 0, 0.336, 0], ["Ca", "4j", 0, 0.174, 0.5], ["Br", "4i", 0, 0.103, 0], ["Cl", "4h", 0.1973, 0, 0.5], ["Cl", "4i", 0, 0.2368, 0], ["Cl", "4i", 0, 0.4351, 0], ["Cl", "8q", 0.1963, 0.3322, 0.5]], "relaxed_in": "r²SCAN+rVV10", "starting_structure": "a calculated one from the Alexandria database"}, "values": {"sites": {"Ca1": {"Vzz_1e21_V_per_m2": -0.94, "asymmetry": 0.41, "isotope": "43Ca", "quadrupole_coupling_size_MHz": 0.931, "highest_NQR_line_MHz": 0.196}, "Ca2": {"Vzz_1e21_V_per_m2": 0.94, "asymmetry": 0.12, "isotope": "43Ca", "quadrupole_coupling_size_MHz": 0.926, "highest_NQR_line_MHz": 0.198}, "Ca3": {"Vzz_1e21_V_per_m2": -0.92, "asymmetry": 0.67, "isotope": "43Ca", "quadrupole_coupling_size_MHz": 0.904, "highest_NQR_line_MHz": 0.184}, "Ca4": {"Vzz_1e21_V_per_m2": 0.52, "asymmetry": 0.8, "isotope": "43Ca", "quadrupole_coupling_size_MHz": 0.511, "highest_NQR_line_MHz": 0.102}, "Br": {"Vzz_1e21_V_per_m2": -9.79, "asymmetry": 0.73, "isotope": "79Br", "quadrupole_coupling_size_MHz": 73.1, "highest_NQR_line_MHz": 39.7}, "Cl1": {"Vzz_1e21_V_per_m2": -4.7, "asymmetry": 0.33, "Vzz_axis": "along b", "isotope": "35Cl", "quadrupole_coupling_size_MHz": 9.29, "highest_NQR_line_MHz": 4.73}, "Cl2": {"Vzz_1e21_V_per_m2": -4.35, "asymmetry": 0.44, "Vzz_axis": "along a", "isotope": "35Cl", "quadrupole_coupling_size_MHz": 8.59, "highest_NQR_line_MHz": 4.43}, "Cl3": {"Vzz_1e21_V_per_m2": -4.77, "asymmetry": 0.41, "Vzz_axis": "along a", "isotope": "35Cl", "quadrupole_coupling_size_MHz": 9.42, "highest_NQR_line_MHz": 4.84}, "Cl4": {"Vzz_1e21_V_per_m2": -4.54, "asymmetry": 0.34, "Vzz_axis": "at 87° to its shortest bond (to Ca)", "isotope": "35Cl", "quadrupole_coupling_size_MHz": 8.96, "highest_NQR_line_MHz": 4.57}}}, "ground_state": {"method": "r²SCAN+rVV10", "program": "dft", "energy_above_hull_meV_per_atom": 16, "magnetic_order": "none"}, "notes_on_the_results": {"notes": ["By Löwdin's projections, Cl1's p orbital along the axis of Vzz holds 1.90 electrons, and the two across it 1.83 each on average; Cl3's p orbital along the axis of Vzz holds 1.91 electrons, and the two across it 1.83 each on average; Cl4's p orbital along the axis of Vzz holds 1.90 electrons, and the two across it 1.83 each on average. These counts move charge from anions to cations, so they compare only between sites with like neighbours, and to about 0.03 electron. In our tests an imbalance of under 0.2 electron followed the gradient poorly.", "Where the asymmetry is near 1, Vzz's sign and axis say little."]}, "run_times": {"this_property": ["r²SCAN+rVV10 single point with electric field gradients (18 atoms, 72 k-points): 16 s on 16 vCPUs (Intel Xeon).", "r²SCAN+rVV10 single point (18 atoms, 72 k-points): 9 s on 16 vCPUs (AMD EPYC).", "Together these used 6.7 vCPU-minutes."]}}